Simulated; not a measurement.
{"formula": "LaTe3", "space_group": "Cmcm", "property": "relaxed structure and ground state", "method": {"name": "MS2", "program": "VASP 6.6.1", "in_general": "The crystal is relaxed with density functional theory in VASP, a plane-wave PAW code, using MS2, a meta-GGA functional, with spin. DFT starts from a learned potential's guess (PET-MAD or PET-OMat) where that lies near the starting structure, and from the starting structure too where the guess goes far. A few collinear magnetic orders are tried wherever a moment survives, and the relaxation keeps the starting symmetry unless such an order lowers it. All this is at 0 K, for perfectly ordered crystals, without zero-point energy, spin–orbit coupling, a Hubbard U or long-range dispersion forces. VASP gives the energies, forces and stresses, and our own optimiser moves the atoms and the cell, with the stress corrected for the finite cutoff. In our tests, runs on one structure settled in states up to 0.17 eV per atom apart, and volumes were up to 8% too small."}, "values": {"volume_Å3_per_atom": 32.1, "density_g_per_cm3": 6.75, "formation_energy_eV_per_atom": -1.16, "band_gap_eV": 0.0, "magnetic_order": "none"}, "structure": {"cell": {"a": 4.37, "b": 26.886, "c": 4.372}, "sites": [["La", "4c", 0, 0.1697, 0.25], ["Te", "4c", 0, 0.2945, 0.25], ["Te", "4c", 0, 0.5728, 0.25], ["Te", "4c", 0, 0.9273, 0.25]], "relaxed_in": "MS2", "starting_structure": "a calculated one from the Materials Project", "before_relaxation": {"space_group": "Cmcm", "cell": {"a": 4.428, "b": 27.172, "c": 4.431}, "sites": [["La", "4c", 0, 0.1705, 0.25], ["Te", "4c", 0, 0.295, 0.25], ["Te", "4c", 0, 0.5734, 0.25], ["Te", "4c", 0, 0.9265, 0.25]]}}, "notes_on_the_results": {"notes": ["Relaxed LaTe₃: space group Cmcm, 8 atoms in the primitive cell, 32.10 Å³ per atom, 6.75 g/cm³", "Neighbours: La has 9 Te (4 at 3.24, 1 at 3.35 and 4 at 3.40 Å). Te1 has 5 La (4 at 3.24 and 1 at 3.35 Å). Te2 has 4 Te at 3.09 Å and 2 La at 3.40 Å. Te3 has 4 Te at 3.09 Å and 2 La at 3.40 Å.", "The strongest bonds, judged by their lengths, form layers, and the shortest contact between those is Te–Te at 4.48 Å.", "Formation energy: −1.160 eV per atom, from double hcp La (space group P6_3/mmc) and trigonal Te (space group P3_121).", "Magnetism: no moments. No lower state came from starting with parallel spins.", "Band gap (MS2): none, so it is a metal. The density of states at the Fermi level, averaged over about 0.1 eV, is 0.20 per eV per atom."]}, "run_times": {"this_calculation": ["VASP, MS2 single point, 3 runs (8 atoms, light settings): from 1.7 min (96 k-points) to 5.5 min (96 k-points, spin-polarised) on 4 vCPUs (AMD EPYC), summing to 9.6 min.", "The learned potential PET-OMat, finite-difference Hessian to precondition DFT's relaxation, 2 runs (8 atoms): 13 to 14 s each on 4 vCPUs.", "VASP, MS2 relaxation, 2 runs (8 atoms): 4.8 min (96 k-points, 5 steps) and 6.0 min (243 k-points, 4 steps) on 16 vCPUs (AMD EPYC).", "VASP, MS2 single point with band energies (8 atoms, 243 k-points, bands at 114 k-points): 5.0 min on 16 vCPUs (AMD EPYC).", "Together these used 4.9 vCPU-hours."]}}